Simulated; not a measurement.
{"formula": "YPdSi2", "space_group": "Cmcm", "property": "relaxed structure and formation energy", "method": {"name": "r²SCAN", "program": "dft", "known_error": "On alloys and other crystals with few anions or none in our tests, it missed measured formation enthalpies by 0.05 eV per atom and volumes by 1.5% on average. Its competing phases and elements may have used any of our builds. Put on one zero, their energies agreed within 0.13 meV per atom in nine of ten, but about one magnetic run in fifty ended in another state."}, "notes": ["A learned potential took the relaxation's first steps, and DFT finished it. No distortion of lower symmetry was looked for, except any that an order of spins or orbitals brings, so the crystal may be unstable against one.", "The hull is built from a list of measured and predicted phases of these elements, in the same method. Most of those were relaxed by a learned potential and then loosely by DFT, which in a few left the potential's cell as it was.", "In our tests the cohesive energies of 22 transition metals missed by 0.4 eV per atom on average, and a compound carries its elements' errors in proportion.", "The states at the Fermi level are averaged over about 0.1 eV.", "A label such as Si1 counts that element's sites, in the structure's order.", "The formation energy is relative to hcp Y (ferromagnetic in r²SCAN, unlike the real metal; the moments lower that metal by about 40 meV per Y atom), fcc Pd (ferromagnetic in r²SCAN, unlike the real metal; the moments lower that metal by about 10 meV per Pd atom) and diamond Si."], "structure": {"cell": {"a": 4.057, "b": 17.359, "c": 4.068}, "sites": [["Y", "4c", 0, 0.0999, 0.25], ["Pd", "4c", 0, 0.3272, 0.25], ["Si", "4c", 0, 0.4645, 0.25], ["Si", "4c", 0, 0.7496, 0.25]], "relaxed_in": "r²SCAN", "before_relaxation": {"source": "a calculated one from the Alexandria database", "space_group": "Cmcm", "cell": {"a": 4.092, "b": 17.366, "c": 4.09}, "sites": [["Y", "4c", 0, 0.0994, 0.25], ["Pd", "4c", 0, 0.3271, 0.25], ["Si", "4c", 0, 0.4648, 0.25], ["Si", "4c", 0, 0.7501, 0.25]]}}, "values": {"formation_energy_eV_per_atom": -0.852, "energy_above_hull_meV_per_atom": 41, "cohesive_energy_eV_per_atom": 5.24, "band_gap_eV": 0.0, "states_at_fermi_level_per_eV_per_atom": 0.31, "unenhanced_sommerfeld_coefficient_mJ_per_K2_per_mol_of_atoms": 0.74, "density_g_per_cm3": 5.83, "volume_Å3_per_atom": 17.91, "magnetic_order": "none", "dimensions_of_bonding": 3, "is_polar": false, "nearest_neighbours_Å": {"Pd–Si": 2.38, "Si–Si": 2.38, "Y–Si": 3.08}, "neighbours": {"Y": "10 Si at 3.08 to 3.31 Å and 4 Pd at 3.14 Å", "Pd": "5 Si (1 at 2.38, 2 at 2.43 and 2 at 2.44 Å) and 4 Y at 3.14 Å", "Si1": "2 Si at 2.38 Å, 1 Pd at 2.38 Å and 6 Y (4 at 3.08 and 2 at 3.10 Å)", "Si2": "4 Pd (2 at 2.43 and 2 at 2.44 Å), 4 Si at 2.87 Å and 4 Y (2 at 3.30 and 2 at 3.31 Å)"}, "shortest_distances_of_other_pairs_Å": {"Pd–Pd": 3.93}, "lowest_mixture_of_other_formulas": [{"formula": "Y2PdSi3", "space_group": "P6/mmm", "share_of_atoms": 0.5, "formation_energy_eV_per_atom": -0.963, "structure_is_from": "the Materials Project"}, {"formula": "YPd2Si2", "space_group": "I4/mmm", "share_of_atoms": 0.417, "formation_energy_eV_per_atom": -0.976, "structure_is_from": "the Materials Project"}, {"formula": "Si", "share_of_atoms": 0.083}], "energy_above_that_mixture_meV_per_atom": 37}, "notes_on_the_results": {"notes": ["The crystal lies 41 meV per atom above another structure of this formula, one built by analogy with a form of LiCeSi₂, in space group Pnma. That structure has a formation energy of −0.893 eV per atom and 17.7 Å³ per atom, and is listed with 16 atoms in its primitive cell. On its own mesh of k-points, that structure's gap is zero in r²SCAN.", "The relaxed crystal is itself among the listed phases, one built by analogy with a form of YNiSi₂.", "No lower state came from starting with parallel spins."]}, "run_times": {"relaxation_and_ground_state": ["The learned potential PET-MAD, first guess at the structure, which DFT may not use (8 atoms): 10 s on 4 vCPUs (AMD EPYC).", "r²SCAN single point, 5 runs (8 atoms): from 10 s (280 k-points, spin-polarised, light settings) to 23 s (576 k-points) on 4 vCPUs, summing to 67 s.", "r²SCAN relaxation, 2 runs (8 atoms): 10 s (270 k-points, 6 steps) and 12 s (576 k-points, 5 steps) on 16 vCPUs (Intel Xeon).", "r²SCAN single point with band energies (8 atoms, 320 k-points, bands at 281 k-points): 10 s on 16 vCPUs (Intel Xeon).", "Together these used 14 vCPU-minutes."]}}